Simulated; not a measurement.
{"formula": "Ba3Sr3Sb2N2", "space_group": "P6_3/mmc", "property": "point defect", "of": {"defect": "Mn on Sr's site"}, "method": {"name": "r²SCAN+rVV10 supercell at one k-point, searched from several starting structures in PBEsol, relaxed in VASP, given its energies by single points in our DFT code, corrected for its size, and set against HSE06's band edges", "program": "VASP 6.6.1 for the supercells' structures, with our DFT code for their energies, our DFT code for the band edges and the permittivity, and pydefect 0.10.1 for the correction", "known_error": "Twenty-nine levels of Ti to Cu, nearly all in tetrahedral semiconductors, were 0.2 eV from measured ones on average, but both in gaps of over 3.5 eV were 0.8 too high; formation energies were 0.5 eV off for Schottky and Frenkel pairs, nearly all in halides, and a like calculation of neutral oxygen vacancies was 0.8 eV off. All those tests but the oxygen vacancies' had VASP's energies for the supercells, and not our DFT code's. The cells weren't relaxed again in our DFT code, which would usually change the energies only slightly. A capture's relaxation and emission peak are more sensitive to that."}, "notes": ["Charges from +3 to −3 were calculated, in a supercell of 60 atoms whose images lie 12.6 Å apart. There, at one mean-value k-point, away from Γ, VASP relaxed 37 defect structures with PBEsol, and then, with r²SCAN+rVV10, the best at each charge that the defect held. A relaxation stops, often at its first step in the second functional, once it is predicted to gain under 4 meV more in the first or 8 meV in the second, and that gain is counted. One that runs out of steps may have up to 50 meV left. The size correction (after Kumagai and Oba) uses a static permittivity of 28 to 36 by axis.", "N₂ is taken as no richer than at 1000 K and 1 bar, and all else is at 0 K.", "The remaining notes are on the crystal's structure and ground state.", "Without spin–orbit coupling, a narrow gap in r²SCAN+rVV10 of a compound of Sb, Te, Hg or Tl can be too wide as well as too narrow."], "structure": {"cell": {"a": 7.428, "c": 12.553}, "sites": [["Ba", "6h", 0.8277, 0.6554, 0.25], ["Sr", "6g", 0.5, 0, 0], ["Sb", "2a", 0, 0, 0], ["Sb", "2c", "1/3", "2/3", 0.25], ["N", "4f", "1/3", "2/3", 0.6147]], "relaxed_in": "r²SCAN+rVV10", "starting_structure": "a calculated one from the Materials Project"}, "values": {"host_band_gap_eV": 1.34, "stable_charges": [2, 1, 0], "further_charges_may_be_stable": true, "transition_levels": [{"charges": "+2/+1", "above_valence_band_eV": 0.13, "below_conduction_band_eV": 1.21}, {"charges": "+1/0", "above_valence_band_eV": 0.21, "below_conduction_band_eV": 1.13}], "formation_energy_with_fermi_level_at_valence_band_top_eV": {"+3": 0.77, "+2": 0.56, "+1": 0.69, "0": 0.9, "-1": 2.35, "-2": 4.01, "-3": 5.9}, "formation_energy_with_fermi_level_in_mid_gap_eV": 0.9, "growth_for_these_energies": {"favours_the_defect": "most", "chemical_potentials_from_elements_at_0_K_eV": {"Mn": -0.04, "Sr": -0.62}, "in_equilibrium_with": ["the phases into which the crystal would decompose, in its place", "solid Ba₃SbN from the Materials Project", "solid Sr₃SbN from the Materials Project", "solid Ba₅Sb₃ from the Materials Project", "solid Mn₄N from the Materials Project", "solid Sr₂MnN₃ (structure by analogy)"]}, "unpaired_electrons": {"+2": 3, "+1": 4, "0": 5}, "capture_of_a_carrier": {"charge_before": 1, "captures": "electron", "zero_phonon_line_eV": 1.13, "relaxation_energy_eV": 0.6, "mean_phonon_energy_meV": 34, "huang_rhys_factor": null, "classical_barrier_to_nonradiative_capture_eV": 0.12, "emission_peak_if_radiative_eV": 0.54, "emission_width_at_300_K_eV": 0.44}}, "ground_state": {"method": "r²SCAN+rVV10", "program": "our DFT code", "energy_above_hull_meV_per_atom": 12, "magnetic_order": "none"}, "notes_on_the_results": {"notes": ["Aligned by the mean electrostatic potential, HSE06's valence-band top lies 0.32 eV below r²SCAN+rVV10's, and its conduction-band bottom 0.14 eV above r²SCAN+rVV10's, whose gap is 0.88 eV with the supercell's settings. These values leave out spin–orbit coupling, which narrows the ground state's gap by 0.06 eV. Unless it is said below, a deep level stays put while those edges move, so its depth changes by that edge's shift.", "The formation energies and levels are from single points in our DFT code with r²SCAN+rVV10, at the same k-point, on the structures that VASP relaxed: the perfect cell's and the defect's at charges of +3, +2, +1, 0, −1, −2 and −3. The elements' energies are our DFT code's too, as the chemical potentials are. The structures, the spins, the orbitals that decide which states count and the relaxation that follows a capture are VASP's. So are r²SCAN's own gap and band edges above.", "No negative state was found to be stable in the gap (though the crossing (0/−1) lies only 0.10 eV inside the conduction band).", "At a charge of +2, with three unpaired electrons and 88% of the atoms' spin on one Mn, it has 2 N at 1.77 Å, where Sr had 2 N at 2.58 Å, and lies 0.9 Å off the site, and 2 N atoms have moved 0.9 to 1.0 Å towards the defect's site. At a charge of +1, with four unpaired electrons and 94% of the atoms' spin on one Mn, it has 2 N at 1.92 Å and 1 Sb at 2.81 Å, where Sr had 2 N at 2.58 Å, and lies 0.7 Å off the site, and 2 N atoms have moved 0.7 to 0.8 Å towards the defect's site. At a charge of 0, with five unpaired electrons and 96% of the atoms' spin on one Mn, it has 2 N at 2.01 Å, where Sr had 2 N at 2.58 Å, and lies 0.3 Å off the site.", "These energies put the crystal 12 meV per atom above its competing phases of other formulas, which is within the functional's error, so it is taken as level with them, which narrows the chemical potentials' range or fixes them.", "At a charge of +1 the defect can capture an electron from the conduction-band bottom, which frees 1.13 eV. The atoms then move, and give 0.60 eV to phonons, so the emission peaks at 0.54 eV. Of that relaxation, 0.13 eV is the correction for the cell's size, mostly for the ions' polarisation beyond it. The motion and its forces are only those within the cell. By the forces that set off that motion, the phonons' mean energy is 34 meV, and so the Huang–Rhys factor is 18. That makes the band 0.33 eV wide at half its height in the cold, and 0.44 eV at 300 K. The two states' parabolas cross 0.12 eV up, which is the classical barrier to capture without light. Any error in HSE06's gap passes into these energies. Stiff modes rule the phonons' mean energy, and far softer ones may rule the atoms' motion, so that Huang–Rhys factor can't be trusted. This isn't the light of a transition within Mn's own d or f shells, which wasn't calculated. In our tests in GaN, this method's emission peaks were 0.15 to 0.9 eV too low.", "Where Mn has a partly filled d or f shell, its levels are less sure, since r²SCAN misplaces such a shell. At a charge of −3 a state with four unpaired electrons lay lowest in PBEsol, but had some of its charge in a band. So the one that was kept, with two unpaired electrons, may be an excited state, and that charge more stable than it seems. That near the valence-band top, and at so high a charge, (+2/+1) may not lie in the gap at all, given the error of the correction for the cell's size.", "At a charge of +3, −1, −2 and −3, where it isn't stable, the last carriers may be the band's own, which only so small a cell holds near the defect. The level (+2/+1) lies inside r²SCAN's own valence band, and would leave the gap if it moved with that edge to HSE06's. The level (+1/0) lies inside r²SCAN's own valence band, and would leave the gap if it moved with that edge to HSE06's. The charge +1 is stable by only 0.04 eV, which is within this method's error, so it may not be stable at all. Only the nearest neighbours are listed, so longer bonds may be left out."]}, "run_times": {"this_property": ["Our DFT code, r²SCAN single point, 2 runs (20 atoms): 14 s (18 k-points) and 14 s (75 k-points) on 4 vCPUs (Intel Xeon 6975P-C).", "Our DFT code, r²SCAN single point with band energies, 2 runs (20 atoms, 75 k-points): 14 s (bands at 3 k-points) and 87 s (bands at 48 k-points) on 4 vCPUs (Intel Xeon).", "Our DFT code, HSE06 single point with band energies (20 atoms, 48 k-points, bands at 2 k-points): 4.2 min on 32 vCPUs (Intel Xeon).", "Our DFT code, r²SCAN single point with band energies (20 atoms, 48 k-points, bands at 4 k-points): 29 s on 4 vCPUs (Intel Xeon).", "Our DFT code, r²SCAN DFPT Γ-point phonons, permittivity and Born charges with their ground state (20 atoms, 75 k-points, further k-points of its own for the field's response): 6.2 min on 16 vCPUs (Intel Xeon).", "pydefect, finite-size charge corrections, 41 runs: 2 to 4 s each on 4 vCPUs, summing to 1.7 min.", "Our DFT code, r²SCAN+rVV10 single point, 8 runs (60 atoms, 1 k-point): from 70 s to 4.8 min (spin-polarised, charged cell) on 4 vCPUs (Intel Xeon), summing to 24 min.", "Our DFT code, r²SCAN+rVV10 single point with band energies (20 atoms, 48 k-points, bands at 4 k-points): 21 s on 4 vCPUs (Intel Xeon).", "Its runs, timed or not, include those on the perfect crystal, and any on an element, but not those behind its hull of competing phases."]}}